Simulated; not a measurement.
{"formula": "Sr2TmReO6", "space_group": "Fm-3m", "property": "surface energy and work function", "of": {"face": "(3 3 1)", "terminations": ["2 O (out of SrO3), with Tm at 0.40 Å, SrO (out of SrO3) at 0.88 Å and Re at 1.34 Å beneath it as cut", "2 O (out of SrO3), with SrO (out of SrO3) at 0.88 Å and Re at 1.34 Å beneath it as cut"]}, "method": {"name": "r²SCAN on a slab", "program": "our DFT code", "known_error": "In our r²SCAN tests on four faces of Fe and Ni, work functions were 0.25 to 1.0 eV too low, and Fe's mean surface energy matched measurement; other magnets' are untested."}, "notes": ["The surface stress is rough: in our test on one face of a metal, it went from 0.8 to 1.9 N/m with the mesh and the thickness.", "The moments are sizes, for each element's outermost atoms, however deep those lie. Each is within a sphere whose radius is about 0.4 of its atom's shortest bond, so a change in that bond at the face changes the value by that alone.", "The cut isn't flat, but goes round some atoms.", "The cut breaks 24.6 Sr–O (2.90 Å) and 9.6 Tm–O (2.15 Å) bonds per nm², for the two new faces together.", "The slab's two sides differ, so its energy and stress are their means, and any pair of numbers is in the order of the terminations.", "The slab is bare and stoichiometric. A learned potential (PET-OMat) chose its cut and starting positions, from which r²SCAN relaxed it, with its middle held. A reconstruction may have been missed, and no other thickness was tried.", "The values leave out spin–orbit coupling.", "The remaining notes are on the crystal's structure and ground state.", "Tm is calculated as trivalent, with its 4f electrons held in the core, so their moment and levels are left out. Its PAW file is pslibrary's, regenerated with an added f projector that was set by agreement with VASP.", "Without a U, r²SCAN can turn an insulating oxide or halide with moments into a metal.", "r²SCAN can give a metal moments that are too large, or that the real one lacks, and can choose the wrong order."], "caution": "Some of these results are doubtful; see the notes after them.", "values": {"mean_surface_energy_J_per_m2": 1.48, "work_function_eV": [3.14, 3.07], "mean_tensile_surface_stress_averaged_over_directions_N_per_m": 1.0, "outer_atoms_move_out_from_slab_middle_A": [{"O": -0.23}, {"O": -0.23}], "moment_within_spheres_of_topmost_atoms_μB": [{"Re": 0.35}, {"Re": 0.26}], "their_moment_within_spheres_in_the_crystal_μB": [{"Re": 0.92}, {"Re": 0.92}]}, "structure": {"cell": {"a": 8.2}, "sites": [["Sr", "8c", 0.25, 0.25, 0.25], ["Tm", "4a", 0, 0, 0], ["Re", "4b", 0.5, 0.5, 0.5], ["O", "24e", 0.2624, 0, 0]], "relaxed_in": "r²SCAN", "starting_structure": "a calculated one from the Materials Project", "slab": {"atoms": 60, "thickness_A": 11.3, "surface_cell": {"a": 5.8, "b": 12.96, "gamma": 77.1}}}, "ground_state": {"method": "r²SCAN", "program": "our DFT code", "energy_above_hull_meV_per_atom": 35, "magnetic_order_without_4f_moments": "ferromagnetic", "kind_of_order_is_decided_in_this_method": false}, "notes_on_the_results": {"notes": ["Relaxed in a learned potential, the crystal itself gains a little by distorting, which may have lowered this surface energy by up to 0.11 J/m².", "The slab was started in the crystal's magnetic order, and no other was tried, but the spins of some Re atoms near a face turned over.", "The final run, on a finer mesh than the relaxation's, leaves forces of up to 0.10 eV/Å, so the moves are rough.", "The remaining notes are on the crystal's structure and ground state.", "The magnetic order is undecided, since the lowest states are too close to rank with confidence.", "The Re ions lie on a symmetry axis and, by a rough count from the net moment, may have their d level partly filled. Uniform strains that split it led to no clearly lower state, but no run started from a Jahn–Teller distortion that alternates from ion to ion. So r²SCAN could have missed a gap that needs such a distortion, or an order of the orbitals or charges.", "The ground state leaves out spin–orbit coupling, which is strong on Re, and can change or remove the moments, and with them the order and any gap."]}, "run_times": {"this_property": ["The learned potential PET-OMat, first guess at the structure, which DFT may not use (10 atoms): 8 s on 4 vCPUs (AMD EPYC).", "The learned potential PET-OMat, screening and relaxations of candidate slabs, 4 runs (at most 96 atoms): from 93 s (1 face) to 4.8 min (7 faces) on 16 vCPUs, summing to 9.6 min.", "Our DFT code, r²SCAN relaxation in a fixed cell, 3 runs (spin-polarised, cell with vacuum): from 2.6 min (40 atoms, 35 k-points, 7 steps) to 15 min (60 atoms, 21 k-points, 10 steps) on 16 vCPUs, summing to 22 min.", "Our DFT code, r²SCAN single point, 6 runs (spin-polarised): from 54 s (10 atoms, 1,620 k-points) to 17 min (60 atoms, 50 k-points, cell with vacuum) on 16 vCPUs, summing to 36 min.", "Together these used 18 vCPU-hours.", "These runs were for 3 cuts of its faces together."]}}